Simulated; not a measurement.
{"formula": "CsPbF3", "space_group": "R3c", "property": "refractive index and optical absorption", "method": {"name": "r²SCAN with spin–orbit coupling, by independent particles, with the shift that would give HSE06's gap without the coupling, and without excitons, local fields or phonons", "program": "dft", "known_error": "In our tests it missed 15 measured gaps of compounds of Tl, Pb or Bi by 0.4 eV on average, mostly too low, and eight refractive indices were 4% too high."}, "notes": ["Each transition is smeared by 0.1 eV, which limits how well an onset is placed.", "In our tests on five halides of Tl or Pb, HSE06's gap with the coupling was 0.4 to 1.0 eV narrower than the measured one.", "The remaining notes are on the crystal's structure and ground state.", "Without spin–orbit coupling, the gap in r²SCAN of a halide of Tl or Pb is typically about 10% too narrow.", "With spin–orbit coupling a gap in r²SCAN is usually too narrow, so it needn't be nearer the real one than the gap without."], "values": {"refractive_index_at_long_wavelengths": 1.71, "electronic_permittivity": 2.92, "refractive_index_at_589_nm": 1.75, "birefringence_at_long_wavelengths": 0.0, "birefringence_at_589_nm": 0.002, "abbe_number": 25, "onset_of_direct_absorption_at_1_per_μm_eV": 3.76, "onset_above_band_gap_eV": 0.02, "onset_of_direct_absorption_at_10_per_μm_eV": 4.9, "direct_absorption_at_589_nm_per_μm": 0, "efficiency_of_an_ideal_solar_cell_0.5_μm_thick_by_direct_absorption_percent": 0.3}, "measured": ["Measured on CsPbF3 (Pm-3m): refractive index 1.599 (powder, at 589 nm, grain immersion)."], "structure": {"cell": {"a": 6.911, "c": 16.019}, "sites": [["Cs", "6a", 0, 0, 0], ["Pb", "6a", 0, 0, 0.2495], ["F", "18b", 0.04, 0.4622, 0.008]], "relaxed_in": "r²SCAN", "starting_structure": "a measured one from the Crystallography Open Database"}, "ground_state": {"method": "r²SCAN", "program": "dft", "energy_above_hull_meV_per_atom": 0, "magnetic_order": "none"}, "notes_on_the_results": {"notes": ["Every transition is moved up by 0.67 eV, which without the coupling would make the least direct gap 4.78 eV, as in HSE06. The coupling narrows r²SCAN's least direct gap by 1.03 eV, to 3.09 eV, which the shift makes 3.76 eV. It narrows r²SCAN's band gap by 1.03 eV, and the same change turns the 4.77 eV in HSE06 into 3.74 eV.", "The polarisations' onsets lie close together: their spread, from where one reaches 1 per μm to where all do, is 0.01 eV.", "Up to 11 eV, the mean ε₂, smoothed, has peaks of 2.7 at 6.0 eV and 2.1 at 7.7 eV.", "Without the coupling, by the same functional and shift, absorption would reach 1 per μm at 4.78 eV, which is 0.01 eV above its band gap of 4.77 eV; the index at 589 nm would be 1.72; the Abbe number would be 31.3; a film's efficiency would be 0.0%."]}, "run_times": {"this_property": ["r²SCAN single point (10 atoms, 50 k-points): 9 s on 4 vCPUs (Intel Xeon Platinum 8488C).", "HSE06 single point with band energies (10 atoms, 3×3×3 k-mesh, bands at 4 k-points): 14 s on 16 vCPUs (AMD EPYC).", "r²SCAN+SOC single point with band energies (10 atoms, 50 k-points, with a search for the band edges over many further k-points): 11 s on 16 vCPUs (AMD EPYC).", "r²SCAN+SOC single point with independent-particle optics (10 atoms, 108 k-points, 6,912-point k-mesh for the optics, 84 empty bands): 20 min on 32 vCPUs (AMD EPYC).", "r²SCAN single point with independent-particle optics (10 atoms, 108 k-points, 6,912-point k-mesh for the optics, 42 empty bands): 4.3 min on 16 vCPUs (AMD EPYC).", "r²SCAN single point with independent-particle optics (10 atoms, 80 k-points, 42 empty bands): 3.8 min on 4 vCPUs (AMD EPYC).", "Together these used 12 vCPU-hours."]}}